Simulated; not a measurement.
{"fragment": "Ni(CO)4", "formula": "NiC4O4", "face": "Ni₂Al₃(10-11)", "about": "Part of a network of reactions for the thermal atomic layer deposition of Ni2Al3 on itself. The slab was cut from the crystal at rev-vdW-DF2's lattice (a = 4.023, c = 4.895 Å), and is 8.5 Å thick, with its lowest 56% of atoms held and Al outermost. In rev-vdW-DF2 it had the lowest surface energy of 27 endings of 9 low-index faces that aren't polar, each in its smallest cell, at chemical potentials midway between those of the film's equilibria with its two neighbouring solids. In rev-vdW-DF2's tests of this slab with Cl, CO and an adatom, a finer k-mesh than the energies' moved an energy of adsorption by up to 0.01 eV (0.9%), a wider cell (where the site was the same) by 0.01 eV (0.9%), and more held layers by 0.04 eV (2.9%), where the percentages are of those energies' mean size.", "method": "Plane-wave PAW DFT. rev-vdW-DF2 made the structures and vibrations, from starts that learned potentials proposed, and r²SCAN+rVV10, optB88-vdW and RPBE are single points on those structures. optB88-vdW is close kin to rev-vdW-DF2, so their agreement shows little, and RPBE has no dispersion, so it binds large fragments too weakly. A star marks what is adsorbed. Each fragment is alone in its cell on a clean face, where a film that grows is crowded and rough. Energies are electronic, with no zero-point energy unless they say so. The slab is Al60Ni30, with its lowest 50 atoms held, in a cell of 1.21 nm² by 25 Å, with a dipole correction. Its k-mesh is 2×2 shifted for structures and 3×3 for energies, which are extrapolated from a Gaussian smearing of 0.2 eV. Each energy had a search for lower electronic states. rev-vdW-DF2's also tested for a magnet, and the other methods have spin only where it found one. Free molecules and solids were relaxed in rev-vdW-DF2 too, in cells and meshes of their own, and each method has one cutoff for them and the slab. Atoms count as bonded within 1.22 times the sum of their covalent radii plus 0.1 Å, and hollows of different stacking aren't told apart. Wavenumbers are with the slab held still, so by the reduced mass the stretch of a bond to one of its atoms is too low, by up to about half where that atom is much the lighter.", "search": "The learned potential PET-MAD relaxed 112 starts, which were made by bringing the free molecule down onto the face, and as that could put its centre on the slab, 72 more that were docked. It then tried 96 changes to the lowest. Another learned potential relaxed 144 more starts. DFT relaxed 5 of the proposed structures.", "known_errors": ["Against 9 binding energies of H, O and small molecules on Ru, Rh and Ir, derived from measurements, the mean absolute error was 0.33 eV (29% of the mean size) in rev-vdW-DF2, 0.49 (43%) in r²SCAN+rVV10, 0.33 (29%) in optB88-vdW and 0.29 (25%) in RPBE. In rev-vdW-DF2, all of them were too strong. RPBE's error is mostly that of NH₃ and two alkanes, which it binds too weakly or not at all. In rev-vdW-DF2, 7 differences between them of over 0.2 eV (0.61 on average) were 25% off, and 100% had the right sign. So rev-vdW-DF2 missed our pass mark (0.2 eV and 25%, with differences under 50% off and 85% right in sign). Trends between faces are barely tested. No measured case had a halogen, a precursor or a large ligand, or was on Mo or a compound.", "In all 26 whole reactions that were checked against tabulated enthalpies (of metal halides, carbonyls and RuO₄), all four methods put the way from the gaseous precursor to the film too far uphill, by a mean 1.6 to 1.9 eV a molecule (47% to 57% of the mean size). Their spread doesn't show this error, and how it's shared among the steps is unknown.", "A random 75 early fragments were searched again, about three times as hard and from another seed. In rev-vdW-DF2 that found a state over 0.1 eV lower (3% of a mean formation energy) in 6 of them, by at most 0.8 eV. The larger ones among them had had about 50 to 65 starts on PET-MAD, where later ones have 112."], "first_starts_that_became_something_else_on_PET-MAD": {"Ni(CO)3* + CO*": 2}, "adsorption_energy_eV": {"reaction": "Ni(CO)4(g) → Ni(CO)4*", "rev-vdW-DF2": -2.14, "r²SCAN+rVV10": -2.46, "optB88-vdW": -2.34, "RPBE": -0.37, "range": "2.09 eV, 114% of their mean size (0.32 eV without RPBE)", "signs": "agree"}, "formation_energy_eV": {"reaction": "Ni(solid) + 4 CH4(g) + 4 H2O(g) → Ni(CO)4* + 12 H2(g)", "rev-vdW-DF2": 6.01, "r²SCAN+rVV10": 6.86, "optB88-vdW": 5.43, "RPBE": 7.85, "range": "2.42 eV, 37% of their mean size (1.43 eV without RPBE)", "signs": "agree"}, "desorption": {"about": "Whole, by detailed balance with an ideal gas, assuming that every collision sticks with no barrier, on 15 sites a nm². It may react sooner. The adsorbate's atoms vibrate harmonically on a rigid slab, with imaginary modes and those under 50 cm⁻¹ raised to that, which understates the entropy of what is loosely bound.", "°C": [200, 300, 400], "rev-vdW-DF2_zero_point_change_on_adsorbing_eV": -0.03, "free_energy_of_adsorption_at_10_Pa_eV": {"rev-vdW-DF2": [-0.69, -0.38, -0.07], "r²SCAN+rVV10": [-1.01, -0.69, -0.39], "optB88-vdW": [-0.89, -0.58, -0.27]}, "log10_rate_constant_per_s": {"rev-vdW-DF2": [-3.6, 0.4, 3.2], "r²SCAN+rVV10": [-6.9, -2.4, 0.8], "optB88-vdW": [-5.7, -1.4, 1.7], "range": [3.3, 2.8, 2.4]}, "unbound_at_this_structure_or_too_weakly_bound_for_a_rate_in": ["RPBE"]}, "in_rev-vdW-DF2": {"bonded": "Ni to 1 Al; C to 2 Al (×2); O to 2 Al (×2)", "bonds_to_the_slab_Å": {"Ni1–Al(s)": [2.42], "C4–Al(s)": [1.96, 2.11], "O5–Al(s)": [1.88, 1.9], "C8–Al(s)": [1.96, 2.11], "O9–Al(s)": [1.88, 1.9]}, "own_bonds_Å": {"Ni1–C2": 1.76, "C2–O3": 1.16, "Ni1–C4": 1.96, "C4–O5": 1.47, "Ni1–C6": 1.79, "C6–O7": 1.16, "Ni1–C8": 1.96, "C8–O9": 1.47}, "bader_charge_e": -4.81, "bader_charges_e": {"Ni1": 0.5, "C2": 0.9, "O3": -1.14, "C4": -0.99, "O5": -1.42, "C6": 0.89, "O7": -1.14, "C8": -0.99, "O9": -1.42}, "work_function_eV": {"clean": 3.87, "with_it": 4.7}, "largest_move_of_a_slab_atom_Å": 0.25, "wavenumbers_cm-1": "32 35 40 48 80 148 181 259 291 323 330 366 390 416 435 435 447 460 475 509 514 669 670 757 779 1951 1994", "poses_and_their_eV_above_it_on_the_structures_mesh": [["Ni to 1 Al; C to 2 Al (×2); O to 2 Al (×2)", 0.0], ["Ni to 1 Al; C to 2 Al (×2); O to 2 Al (×2)", 0.03], ["Ni to 1 Al; C to 2 Al; O to 2 Al; O to 1 Al", 0.2], ["Ni to 3 Al; C to 4 Al and 1 Ni; O to 2 Al (×2); C to 3 Al and 1 Ni", 0.8]], "structure_Å": "Ni1 0.00 0.00 2.34; C2 -0.84 -1.40 3.00; O3 -1.39 -2.33 3.42; C4 -1.44 0.75 1.24; O5 -1.80 2.17 1.17; C6 0.78 1.30 3.29; O7 1.29 2.16 3.86; C8 1.34 -0.91 1.24; O9 2.76 -0.56 1.17; Al(s) 0.15 0.26 -0.06; Al(s) -2.54 -0.39 0.07; Al(s) -3.29 2.42 0.03; Al(s) -0.55 3.01 0.05; Al(s) 0.86 -2.42 0.07; Al(s) 3.69 -1.75 0.03; Al(s) 2.91 0.94 0.05"}, "run_times": ["a search for a fragment's poses with the learned potential PET-MAD (99 atoms): 1,431 s on 16 vCPUs (Intel Xeon).", "relaxations with a learned potential, and not DFT (99 atoms): 33 s on one shared H100.", "rev-vdW-DF2 relaxation of a slab, 6 runs (90 to 99 atoms): 31 to 656 s each on 16 vCPUs (AMD EPYC, Intel Xeon).", "rev-vdW-DF2 single point on a slab, with a search for lower electronic states, 3 runs (90 to 99 atoms): 43 to 650 s each on 16 vCPUs (Intel Xeon).", "r²SCAN+rVV10 single point on a slab, with a search for lower electronic states, 2 runs (90 to 99 atoms): 135 to 325 s each on 16 vCPUs (AMD EPYC, Intel Xeon).", "optB88-vdW single point on a slab, with a search for lower electronic states, 2 runs (90 to 99 atoms): 32 to 50 s each on 16 vCPUs (AMD EPYC).", "RPBE single point on a slab, with a search for lower electronic states, 2 runs (90 to 99 atoms): 42 to 66 s each on 16 vCPUs (AMD EPYC, Intel Xeon).", "rev-vdW-DF2 force constants of an adsorbate by finite differences in the DFT code, 2 runs (99 atoms): 440 to 591 s each on 16 vCPUs (Intel Xeon)."]}